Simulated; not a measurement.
{"formula": "BaPtAu11", "space_group": "C2/m", "property": "Mössbauer parameters", "of": {"nucleus": "197Au"}, "method": {"name": "r²SCAN", "program": "dft", "known_error": "Those of linear gold(I) were 11 to 38% too small, and those of square-planar gold(III) up to 1.9 mm/s off, most of all where the measured one is near zero."}, "notes": ["Spin–orbit coupling is left out, which can move the gradients at and beside Pt and Au. In our tests it moved some heavy elements' by next to nothing, and Bi's in Bi₂Se₃ by over half.", "Where the asymmetry is near 1, the signs and Vzz's axis say little."], "values": {"sites": {"Au1": {"isomer_shift_mm_per_s": null, "quadrupole_splitting_mm_per_s": -2.69, "Vzz_1e21_V_per_m2": -24.4, "asymmetry": 0.49, "Vzz_axis": "at 42° to its shortest bond (to Au)"}, "Au2": {"isomer_shift_mm_per_s": null, "quadrupole_splitting_mm_per_s": 2.37, "Vzz_1e21_V_per_m2": 20.1, "asymmetry": 0.86, "Vzz_axis": "at 72° to its shortest bond (to Au)"}, "Au3": {"isomer_shift_mm_per_s": null, "quadrupole_splitting_mm_per_s": -2.53, "Vzz_1e21_V_per_m2": -23.7, "asymmetry": 0.23, "Vzz_axis": "at 34° to its shortest bond (to Au)"}, "Au4": {"isomer_shift_mm_per_s": null, "quadrupole_splitting_mm_per_s": -1.55, "Vzz_1e21_V_per_m2": -13.5, "asymmetry": 0.71, "Vzz_axis": "at 25° to its shortest bond (to Pt)"}}}, "structure": {"cell": {"a": 5.713, "b": 13.273, "c": 7.206, "beta": 111.62}, "sites": [["Ba", "2a", 0, 0, 0], ["Pt", "2c", 0, 0, 0.5], ["Au", "2d", 0, 0.5, 0.5], ["Au", "4e", 0.25, 0.25, 0], ["Au", "8j", 0.109, 0.3902, 0.2212], ["Au", "8j", 0.1486, 0.1751, 0.3534]], "relaxed_in": "r²SCAN", "starting_structure": "a calculated one from the Alexandria database"}, "ground_state": {"method": "r²SCAN", "program": "dft", "energy_above_hull_meV_per_atom": 13, "magnetic_order": "none"}, "notes_on_the_results": {"notes": ["The parameters are for atoms at rest. Velocities are for the γ ray of 77.3 keV. The splitting has the sign of eQVzz, for the ground level's tabulated quadrupole moment Q of +547 mb (Stone, IAEA, INDC(NDS)-0833, 2021). A site's number counts its element's sites in the structure's order.", "At Au1 the isomer shift comes out as +0.46 mm/s.", "At Au2 the isomer shift comes out as +0.34 mm/s.", "At Au3 the isomer shift comes out as +0.74 mm/s.", "At Au4 the isomer shift comes out as +0.30 mm/s.", "By Löwdin's projections in the DFT code, Au1's d orbitals hold 9.72 electrons, and dxy + dx²−y² − (dxz + dyz)/2 − dz² is +0.05, with z along the axis of Vzz; Au2's d orbitals hold 9.73 electrons, and dxy + dx²−y² − (dxz + dyz)/2 − dz² is −0.02, with z along the axis of Vzz; Au3's d orbitals hold 9.74 electrons, and dxy + dx²−y² − (dxz + dyz)/2 − dz² is +0.04, with z along the axis of Vzz. These counts move charge from anions to cations, so they compare only between sites with like neighbours, and to about 0.03 electron. A positive imbalance makes Vzz more positive, but uneven p orbitals, which aren't counted, often outweigh it.", "The isomer shift is against a source in Pt, from the density at the nucleus by a straight line that is fitted to the measured shifts of 12 sites. It misses those by nearly a fifth of their range, so the shift isn't given as a value."]}, "run_times": {"this_property": ["r²SCAN single point with electric field gradients (13 atoms, 864 k-points): 36 s on 16 vCPUs (Intel Xeon).", "r²SCAN single point with electric field gradients on a coarser k-mesh as a check (13 atoms, 420 k-points): 38 s on 4 vCPUs (AMD EPYC).", "r²SCAN single point (13 atoms, 420 k-points): 35 s on 16 vCPUs (AMD EPYC).", "Together these used 21 vCPU-minutes."]}}